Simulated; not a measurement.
{"formula": "Ba2SrIn", "space_group": "P4mm", "property": "electric field gradients and quadrupole couplings", "method": {"name": "r²SCAN", "program": "dft", "known_error": "In our tests on 74 crystals, none a known magnet or with a U, 83 quadrupole couplings lay typically 10% from the measured ones, but small ones can be far off, and in four salts with nearly degenerate d orbitals Fe's Mössbauer splittings were mostly 1.6 to 3 times too large."}, "notes": ["The gradients are for atoms at rest. Vzz is the tensor's principal value of largest size. A coupling is the size of eQVzz/h, for the isotope's tabulated quadrupole moment Q (Stone, IAEA, INDC(NDS)-0833, 2021). A site's number counts its element's sites in the structure's order.", "Spin–orbit coupling is left out, which can move the gradients at and beside In. In our tests it moved some heavy elements' by next to nothing, and Bi's in Bi₂Se₃ by over half.", "The gradients are those of the magnetic state, whose order, uneven filling of the orbitals or slight distortion can give a site a gradient or an asymmetry that the structure's symmetry forbids. Where it makes a site's atoms differ, the largest is given. An NQR line leaves out the hyperfine field of that order, which would split it."], "caution": "Some of these results are doubtful; see the notes after them.", "structure": {"cell": {"a": 4.172, "c": 11.472}, "sites": [["Ba", "1a", 0, 0, 0], ["Ba", "1b", 0.5, 0.5, 0.3355], ["Sr", "1a", 0, 0, 0.6457], ["In", "1b", 0.5, 0.5, 0.8088]], "relaxed_in": "r²SCAN", "starting_structure": "a calculated one from the Alexandria database"}, "values": {"sites": {"Ba1": {"Vzz_1e21_V_per_m2": -4.38, "asymmetry": 0.0, "isotope": "137Ba", "quadrupole_coupling_size_MHz": 25.0, "highest_NQR_line_MHz": 12.5}, "Ba2": {"Vzz_1e21_V_per_m2": -5.62, "asymmetry": 0.0, "isotope": "137Ba", "quadrupole_coupling_size_MHz": 32.1, "highest_NQR_line_MHz": 16.0}, "Sr": {"Vzz_1e21_V_per_m2": 0.77, "asymmetry": 0.0, "isotope": "87Sr", "quadrupole_coupling_size_MHz": 5.65, "highest_NQR_line_MHz": 0.941}, "In": {"Vzz_1e21_V_per_m2": -6.33, "asymmetry": 0.0, "Vzz_axis": "along c", "isotope": "115In", "quadrupole_coupling_size_MHz": 118, "highest_NQR_line_MHz": 19.7}}}, "ground_state": {"method": "r²SCAN", "program": "dft", "energy_above_hull_meV_per_atom": 49, "magnetic_order": "antiferromagnetic"}, "notes_on_the_results": {"notes": ["By Löwdin's projections, In's p orbital along the axis of Vzz holds 0.88 electrons, and the two across it 0.68 each on average. These counts move charge from anions to cations, so they compare only between sites with like neighbours, and to about 0.03 electron. In our tests an imbalance of under 0.2 electron followed the gradient poorly.", "At Ba1, Ba2 and Sr, a coarser mesh of k-points may change the gradient by up to a quarter, or by 0.04 × 10²¹ V/m² where it is small.", "The remaining notes are on the crystal's structure and ground state.", "Only some starts reach its moments, and DFT often gives such a metal moments that the real one lacks, so this one's may not be real.", "Against the structure on which the magnetic orders were first compared, the lowest one's relaxation strains the crystal by up to 2.8%."]}, "run_times": {"this_property": ["r²SCAN single point with electric field gradients, 2 runs (8 atoms, spin-polarised): 52 s (484 k-points) and 2.6 min (1,024 k-points) on 16 vCPUs.", "r²SCAN single point (8 atoms, 288 k-points, spin-polarised): 76 s on 16 vCPUs (Intel Xeon).", "Together these used 77 vCPU-minutes."]}}